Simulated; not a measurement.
{"series": "The step along [011] between Al-ended (100) terraces, on the (2 -1 1) faces of B2 crystals", "what_changes": "the crystal", "about": "These values are gathered from the members' own records, and the series may have further members that aren't given here. A pair of members is compared in the methods that have both. The methods disagree on it if two put it in opposite orders, each by more than any stated margin, and it's otherwise too close to tell if one is within that margin. Signs are counted likewise. A percentage is null where the mean size is within the margin. Agreement between methods doesn't show that they're right.", "quantities": [{"quantity": "the step's energy, in meV/Å, with its lowest ending and the chemical potentials midway", "methods_and_checks": ["Single points in VASP on PBEsol's structures, each stretched to the method's own bulk lattice, at 0 K and with no reconstruction. The slabs are about 18 Å thick, with 0.3 eV of smearing. The method missed our check against 13 measured step energies: r²SCAN+rVV10 was within 20% on Cu, Ag, Pt and Pb, but far off on TiN(111) and Nb(110). Its dipoles were 28% and 76% under two measured ones."], "members": [{"member": "NiAl", "note": "Of the first ending: The thinner slab moves PBEsol's dipole of 0.003 debye by 0.017, so the dipoles are only rough.", "r²SCAN+rVV10": 129.0, "PBEsol": 121.1, "RPBE": 67.1, "LDA": 120.9}, {"member": "RuAl", "r²SCAN+rVV10": 357.9, "PBEsol": 321.7, "RPBE": 279.1, "LDA": 323.8}], "agreement": {"margin": 3.0, "all methods": {"on_each_member's_sign": {"agree": 2, "disagree": 0}, "on_each_pair's_order": {"agree": 1, "disagree": 0}}, "PBEsol against r²SCAN+rVV10": {"on_each_member's_sign": {"agree": 2, "disagree": 0}, "on_each_pair's_order": {"agree": 1, "disagree": 0}, "mean_difference": -22.0, "mean_absolute_difference_as_percent_of_the_mean_size": 9.1, "mean_absolute_difference_in_changes_between_members_as_percent_of_their_mean_size": 12.4}, "RPBE against r²SCAN+rVV10": {"on_each_member's_sign": {"agree": 2, "disagree": 0}, "on_each_pair's_order": {"agree": 1, "disagree": 0}, "mean_difference": -70.3, "mean_absolute_difference_as_percent_of_the_mean_size": 28.9, "mean_absolute_difference_in_changes_between_members_as_percent_of_their_mean_size": 7.4}, "LDA against r²SCAN+rVV10": {"on_each_member's_sign": {"agree": 2, "disagree": 0}, "on_each_pair's_order": {"agree": 1, "disagree": 0}, "mean_difference": -21.1, "mean_absolute_difference_as_percent_of_the_mean_size": 8.7, "mean_absolute_difference_in_changes_between_members_as_percent_of_their_mean_size": 11.4}}}, {"quantity": "the step's dipole, in debye for each period, with its lowest ending and the chemical potentials midway", "methods_and_checks": ["Single points in VASP on PBEsol's structures, each stretched to the method's own bulk lattice, at 0 K and with no reconstruction. The slabs are about 18 Å thick, with 0.3 eV of smearing. The method missed our check against 13 measured step energies: r²SCAN+rVV10 was within 20% on Cu, Ag, Pt and Pb, but far off on TiN(111) and Nb(110). Its dipoles were 28% and 76% under two measured ones."], "members": [{"member": "NiAl", "note": "Of the first ending: The thinner slab moves PBEsol's dipole of 0.003 debye by 0.017, so the dipoles are only rough.", "r²SCAN+rVV10": -0.007, "PBEsol": 0.003, "RPBE": -0.217, "LDA": 0.006}, {"member": "RuAl", "r²SCAN+rVV10": -0.673, "PBEsol": -0.618, "RPBE": -0.632, "LDA": -0.615}], "agreement": {"margin": 0.02, "all methods": {"on_each_member's_sign": {"agree": 1, "disagree": 0, "too_close_to_tell": 1}, "on_each_pair's_order": {"agree": 1, "disagree": 0}}, "PBEsol against r²SCAN+rVV10": {"on_each_member's_sign": {"agree": 1, "disagree": 0, "too_close_to_tell": 1}, "on_each_pair's_order": {"agree": 1, "disagree": 0}, "mean_difference": 0.0325, "mean_absolute_difference_as_percent_of_the_mean_size": 9.6, "mean_absolute_difference_in_changes_between_members_as_percent_of_their_mean_size": 6.8}, "RPBE against r²SCAN+rVV10": {"on_each_member's_sign": {"agree": 1, "disagree": 0, "too_close_to_tell": 1}, "on_each_pair's_order": {"agree": 1, "disagree": 0}, "mean_difference": -0.0845, "mean_absolute_difference_as_percent_of_the_mean_size": 36.9, "mean_absolute_difference_in_changes_between_members_as_percent_of_their_mean_size": 37.7}, "LDA against r²SCAN+rVV10": {"on_each_member's_sign": {"agree": 1, "disagree": 0, "too_close_to_tell": 1}, "on_each_pair's_order": {"agree": 1, "disagree": 0}, "mean_difference": 0.0355, "mean_absolute_difference_as_percent_of_the_mean_size": 10.4, "mean_absolute_difference_in_changes_between_members_as_percent_of_their_mean_size": 6.8}}}]}